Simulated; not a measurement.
{"formula": "Ba7In2P2", "space_group": "Cmmm", "property": "Bader charges", "method": {"name": "r²SCAN, with Bader's analysis of the density", "program": "our DFT code", "known_error": "In our tests on over 100 crystals, our DFT code's and VASP's mean charges of an element differed by 0.01 e in the median, and by about 0.3 e at most, in perchlorates, where our DFT code's match a calculation with all the electrons."}, "notes": ["Sites are numbered by element in the order of the structure's list, and are given only where an element's atoms differ by 0.05 e or more.", "A Bader charge is not an oxidation state: in a salt it's usually smaller, and in an alloy it also counts how the atoms share the space.", "Our own script averages the atoms' charges, and gives any maximum of the density on a bond between two like atoms of a non-metal or metalloid to those atoms.", "Electrons between the atoms, as in an electride, count as an atom's unless the density has a maximum there."], "caution": "The crystal's structure or ground state is in some doubt; see the notes after the results.", "values": {"mean_charges_e": {"Ba": 1.05, "In": -1.7, "P": -1.97}, "charges_of_unlike_sites_e": {"Ba1": 1.12, "Ba2": 0.95, "Ba3": 1.08}, "mean_basin_volumes_Å3": {"Ba": 36.2, "In": 62.9, "P": 43.1}}, "structure": {"cell": {"a": 9.316, "b": 12.511, "c": 7.983}, "sites": [["Ba", "2a", 0, 0, 0], ["Ba", "4l", 0, 0.5, 0.2421], ["Ba", "8m", 0.25, 0.25, 0.2627], ["In", "4h", 0.1543, 0, 0.5], ["P", "4i", 0, 0.2863, 0]], "relaxed_in": "r²SCAN", "starting_structure": "a calculated one from the Alexandria database"}, "ground_state": {"method": "r²SCAN", "program": "our DFT code", "energy_above_hull_meV_per_atom": 65, "magnetic_order": "ferromagnetic", "kind_of_order_is_decided_in_this_method": false}, "notes_on_the_results": {"notes": ["The remaining notes are on the crystal's structure and ground state.", "DFT often gives a metal weak moments that the real one lacks, so this one's may not be real."]}, "run_times": {"this_property": ["Our DFT code, r²SCAN single point with Bader charges (11 atoms, 192 k-points, spin-polarised): 53 s on 16 vCPUs (AMD EPYC)."]}}